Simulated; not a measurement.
{"formula": "KCu2F5", "space_group": "Imma", "property": "electric field gradients and quadrupole couplings", "method": {"name": "r²SCAN+U (U = 3 eV on Cu)", "program": "dft", "known_error": "In our tests on 74 crystals, none a known magnet or with a U, 83 quadrupole couplings lay typically 10% from the measured ones, but small ones can be far off, and in four salts with nearly degenerate d orbitals Fe's Mössbauer splittings were mostly 1.6 to 3 times too large."}, "notes": ["The gradients are for atoms at rest. Vzz is the tensor's principal value of largest size. A coupling is the size of eQVzz/h, for the isotope's tabulated quadrupole moment Q (Stone, IAEA, INDC(NDS)-0833, 2021). A site's number counts its element's sites in the structure's order.", "The gradients are those of the magnetic state, whose order, uneven filling of the orbitals or slight distortion can give a site a gradient or an asymmetry that the structure's symmetry forbids. Where it makes a site's atoms differ, the largest is given. An NQR line leaves out the hyperfine field of that order, which would split it.", "The remaining notes are on the crystal's structure and ground state.", "In our tests on five chlorides and bromides, the gap in r²SCAN with a U was up to 1.5 eV too narrow. We have tested no fluoride, whose gap may be several eV too narrow.", "r²SCAN+U can choose the wrong magnetic order, or give one to a crystal that really has none."], "caution": "Some of these results are doubtful; see the notes after them.", "structure": {"cell": {"a": 6.082, "b": 7.065, "c": 10.532}, "sites": [["K", "4e", 0, 0.25, 0.581], ["Cu", "4a", 0, 0, 0], ["Cu", "4c", 0.25, 0.25, 0.25], ["F", "4e", 0, 0.25, 0.9326], ["F", "16j", 0.2549, 0.0644, 0.1235]], "relaxed_in": "r²SCAN+U (U = 3 eV on Cu)", "starting_structure": "a calculated one, made by putting other elements into a structure from the Materials Project or the Crystallography Open Database and relaxing it with the learned potential PET-OMat"}, "values": {"sites": {"K": {"Vzz_1e21_V_per_m2": 1.88, "asymmetry": 0.9, "isotope": "39K", "quadrupole_coupling_size_MHz": 2.74, "highest_NQR_line_MHz": 1.54}, "Cu1": {"Vzz_1e21_V_per_m2": 29.6, "asymmetry": 0.1, "Vzz_axis": "towards a neighbouring F", "isotope": "63Cu", "quadrupole_coupling_size_MHz": 158, "highest_NQR_line_MHz": 79.0}, "Cu2": {"Vzz_1e21_V_per_m2": -9.34, "asymmetry": 0.05, "Vzz_axis": "along a", "isotope": "63Cu", "quadrupole_coupling_size_MHz": 49.7, "highest_NQR_line_MHz": 24.8}, "F1": {"Vzz_1e21_V_per_m2": 12.3, "asymmetry": 0.33}, "F2": {"Vzz_1e21_V_per_m2": 9.98, "asymmetry": 0.63}}}, "ground_state": {"method": "r²SCAN+U", "program": "dft", "energy_above_hull_meV_per_atom": 48, "magnetic_order": "antiferromagnetic"}, "notes_on_the_results": {"notes": ["By Löwdin's projections, Cu1's d orbitals hold 9.14 electrons, and dxy + dx²−y² − (dxz + dyz)/2 − dz² is +0.81, with z along the axis of Vzz; Cu2's d orbitals hold 9.18 electrons, and dxy + dx²−y² − (dxz + dyz)/2 − dz² is −0.69, with z along the axis of Vzz. These counts move charge from anions to cations, so they compare only between sites with like neighbours, and to about 0.03 electron. A positive imbalance makes Vzz more positive, but uneven p orbitals, which aren't counted, often outweigh it.", "Where the asymmetry is near 1, Vzz's sign and axis say little.", "The remaining notes are on the crystal's structure and ground state.", "In rougher runs, whose k-points may differ, another magnetic order lies only 1.4 meV per Cu above the one that is given, and has a gap in r²SCAN+U that is about 0.4 eV narrower.", "The electrons with a U may settle in several states, and this is the lowest that a search found in this cell."]}, "run_times": {"this_property": ["r²SCAN+U single point with electric field gradients (16 atoms, 192 k-points, spin-polarised): 38 s on 16 vCPUs (Intel Xeon).", "r²SCAN+U single point (16 atoms, 192 k-points, spin-polarised): 74 s on 16 vCPUs (Intel Xeon).", "Together these used 30 vCPU-minutes."]}}